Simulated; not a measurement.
{"formula": "C10H8Cl2N2O2", "space_group": "Cc", "property": "relaxed structure and formation energy", "method": {"name": "r²SCAN+rVV10", "program": "dft", "known_error": "On molecular and organic crystals with hydrogen in our tests, none with a Hubbard U, it put 14 formation energies 0.1 eV per atom below their measured enthalpies, and made volumes 5% too small, on average. Its competing phases and elements may have used any of our builds. Put on one zero, their energies agreed within 0.13 meV per atom in nine of ten, but about one magnetic run in fifty ended in another state."}, "notes": ["The hull is built from a list of measured and predicted phases of these elements, in the same method. Most of those were relaxed by a learned potential and then loosely by DFT, which in a few left the potential's cell as it was.", "The formation energy leaves out zero-point energy, which matters with so much hydrogen, and in our tests those of compounds rich in N–H bonds lay 0.06 to 0.19 eV per atom below their measured enthalpies.", "The cohesive energy is relative to free atoms, and not to free molecules.", "An organic compound can lie far above the hull and still keep, since its bonds change only over high barriers.", "The groups are judged by their atoms' distances, and leave out bonds to metals.", "A label such as C1 counts that element's sites, in the structure's order.", "The formation energy is relative to graphite, H₂ molecules, O₂ molecules, N₂ molecules and Cl₂ molecules.", "In a crystal of molecules, the gap in r²SCAN+rVV10 was typically 35 to 45% narrower than by G₀W₀ in our tests."], "values": {"formation_energy_eV_per_atom": -0.193, "energy_above_hull_meV_per_atom": 332, "cohesive_energy_eV_per_atom": 4.93, "band_gap_eV": 3.31, "gap_is_direct": false, "least_direct_gap_eV": 3.37, "density_g_per_cm3": 1.73, "volume_Å3_per_atom": 10.37, "magnetic_order": "none", "covalent_groups_of_non_metals_per_formula_unit": {"C10H8Cl2N2O2": 1}, "dimensions_of_bonding": 0, "is_polar": true, "nearest_neighbours_Å": {"H–N": 1.02, "C–H": 1.08, "C–O": 1.23, "C–C": 1.33, "C–Cl": 1.8}, "neighbours": {"C1 and C10": "1 O at 1.23 to 1.25 Å, 1 N at 1.35 to 1.36 Å and 1 C at 1.47 to 1.48 Å", "C2, C4, C8 and C9": "1 H at 1.08 to 1.09 Å and 2 C at 1.33 to 1.48 Å (C–C–C 122 to 123°)", "C3 and C7": "1 H at 1.09 Å, 1 N at 1.42 to 1.43 Å and 2 C at 1.54 to 1.57 Å", "C5 and C6": "3 C at 1.48 to 1.57 Å and 1 Cl at 1.80 to 1.81 Å", "H1, H2, H3, H4, H5 and H6": "1 C at 1.08 to 1.09 Å", "H7": "1 N at 1.02 Å, facing 1 O at 1.85 Å (N–H···O 162°)", "H8": "1 N at 1.02 Å, facing 1 O at 2.08 Å (N–H···O 156°)", "O1 and O2": "1 C at 1.23 to 1.25 Å", "N1 and N2": "1 H at 1.02 Å and 2 C at 1.35 to 1.43 Å (C–N–C 123 to 124°)", "Cl1 and Cl2": "1 C at 1.80 to 1.81 Å"}, "lowest_mixture_of_other_formulas": [{"formula": "NH4Cl", "space_group": "P-43m", "share_of_atoms": 0.5, "formation_energy_eV_per_atom": -0.706, "structure_is_from": "the Materials Project"}, {"formula": "C", "share_of_atoms": 0.375}, {"formula": "CO2", "space_group": "Pa-3", "share_of_atoms": 0.125, "formation_energy_eV_per_atom": -1.384, "structure_is_from": "the Materials Project"}], "energy_above_that_mixture_meV_per_atom": 332}, "measured": ["Measured at 93 K: a = 13.041 Å, b = 10.897 Å, c = 7.414 Å and β = 102.99° (Chemical Communications, 2005; COD 7101167). The relaxed volume is 3.1% smaller. In the measured cell, the relaxed fractional coordinates put every atom but H within 0.06 Å of its measured place, and every H within 0.21 Å. A measured place of H is often rough, above all where it was found with X-rays, which hardly see H and put it too near the atom that it is bonded to.", "Measured: volume 10.69 Å³/atom (93 K, diffraction)."], "structure": {"cell": {"a": 12.983, "b": 10.769, "c": 7.321, "beta": 103.54}, "sites": [["C", "4a", 0, 0.099, 0], ["C", "4a", 0.05, 0.1574, 0.8609], ["C", "4a", 0.092, 0.2494, 0.2313], ["C", "4a", 0.1021, 0.265, 0.8917], ["C", "4a", 0.1185, 0.3297, 0.0743], ["C", "4a", 0.2133, 0.2231, 0.301], ["C", "4a", 0.2361, 0.3376, 0.1908], ["C", "4a", 0.2529, 0.1052, 0.2388], ["C", "4a", 0.3209, 0.1039, 0.1276], ["C", "4a", 0.3605, 0.2177, 0.0551], ["H", "4a", 0.0356, 0.1123, 0.725], ["H", "4a", 0.0646, 0.305, 0.3346], ["H", "4a", 0.1314, 0.3103, 0.7816], ["H", "4a", 0.2266, 0.0196, 0.2919], ["H", "4a", 0.2462, 0.4211, 0.2775], ["H", "4a", 0.3528, 0.0177, 0.0883], ["H", "4a", 0.3555, 0.4054, 0.0603], ["H", "4a", 0.4789, 0.3846, 0.766], ["O", "4a", 0.4294, 0.2132, 0.9641], ["O", "4a", 0.4385, 0.4905, 0.4543], ["N", "4a", 0.0205, 0.1481, 0.1738], ["N", "4a", 0.3203, 0.3273, 0.0971], ["Cl", "4a", 0.0523, 0.4773, 0.0314], ["Cl", "4a", 0.2633, 0.2313, 0.5539]], "relaxed_in": "r²SCAN+rVV10", "before_relaxation": {"source": "a measured one from the Crystallography Open Database", "space_group": "Cc", "cell": {"a": 13.041, "b": 10.897, "c": 7.414, "beta": 102.99}, "sites": [["C", "4a", 0, 0.1009, 0], ["C", "4a", 0.0502, 0.159, 0.861], ["C", "4a", 0.091, 0.2505, 0.226], ["C", "4a", 0.1023, 0.2653, 0.89], ["C", "4a", 0.1179, 0.3299, 0.071], ["C", "4a", 0.2113, 0.224, 0.295], ["C", "4a", 0.2343, 0.3378, 0.186], ["C", "4a", 0.2509, 0.1069, 0.232], ["C", "4a", 0.318, 0.1058, 0.121], ["C", "4a", 0.3582, 0.2186, 0.05], ["H", "4a", 0.0438, 0.119, 0.7454], ["H", "4a", 0.0665, 0.3015, 0.3159], ["H", "4a", 0.1288, 0.3009, 0.7956], ["H", "4a", 0.2262, 0.0304, 0.272], ["H", "4a", 0.2427, 0.4086, 0.2646], ["H", "4a", 0.3396, 0.028, 0.0863], ["H", "4a", 0.3473, 0.401, 0.0576], ["H", "4a", 0.4832, 0.3846, 0.7588], ["O", "4a", 0.4264, 0.2135, 0.958], ["O", "4a", 0.4404, 0.4888, 0.456], ["N", "4a", 0.0199, 0.1496, 0.17], ["N", "4a", 0.3186, 0.3273, 0.091], ["Cl", "4a", 0.0528, 0.4757, 0.031], ["Cl", "4a", 0.26, 0.2324, 0.542]]}}, "notes_on_the_results": {"notes": ["DFT reaches this structure both by itself and after a learned potential has taken the relaxation's first steps. No distortion of lower symmetry was looked for, except any that an order of spins or orbitals brings, so the crystal may be unstable against one.", "The strongest bonds, judged by their lengths, form separate C₁₀H₈O₂N₂Cl₂ groups, and the shortest contact between those is H–O at 1.85 Å. Between atoms other than H it is O–N at 2.84 Å.", "Another structure of this formula, a measured one (COD 4508711) in space group Fdd2, made of separate C₅H₄ONCl molecules, lies 16 meV per atom below the crystal. That structure has a formation energy of −0.210 eV per atom and 10.9 Å³ per atom, and is listed with 48 atoms in its primitive cell. On its own mesh of k-points, that structure's gap is 3.4 eV in r²SCAN+rVV10.", "No moments survive from a start with parallel spins.", "The band gap is indirect, from the zone-boundary point k = (1, 0, 0) to Γ. The least direct gap lies at a point near k = (0, 0.24, 0). Here k is in the reciprocal axes of the conventional cell."]}, "run_times": {"relaxation_and_ground_state": ["The learned potential PET-MAD, first guess at the structure, which DFT may not use (48 atoms): 26 s on 4 vCPUs (AMD EPYC).", "r²SCAN+rVV10 single point, 2 runs (48 atoms, 24 k-points, spin-polarised): 15 s each on 16 vCPUs (AMD EPYC).", "r²SCAN+rVV10 relaxation, 3 runs (48 atoms): from 13 s (80 k-points, 2 steps) to 35 s (24 k-points, 12 steps) on 16 vCPUs (AMD EPYC), summing to 64 s.", "r²SCAN+rVV10 single point with band energies, 4 runs (48 atoms, 24 k-points): from 7 s (bands at 8 k-points) to 30 s (bands at 67 k-points) on 16 vCPUs, summing to 65 s.", "Together these used 44 vCPU-minutes."]}}